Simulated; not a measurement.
{"material": "HfS₃ on InSe", "family": "stacked monolayers of unlike semiconductors", "design": {"first": "InSe", "second": "HfS3"}, "what": "The band offsets of one monolayer on another. The barrier for an electron is the second sheet's conduction edge less the first's, and for a hole the first's valence edge less the second's. Where a sheet's two faces are of different elements, the one named last faces the other sheet. A polar sheet's free structure may be given either way up. No sheet's stability was tested. Structures are Cartesian, in Å.", "method": "Each free sheet is relaxed in r²SCAN+rVV10 within its structure type, after a rough relaxation in PBEsol. Its band edges against the vacuum are HSE06's, with r²SCAN's shift by spin–orbit coupling. A slightly strained common cell, relaxed in r²SCAN+rVV10, adds the dipole that joining makes. It stands for a twisted or incommensurate stack, on which the spacing and binding depend. The sheets' mixing of states and screening of each other are left out, as are excitons, and an alloy is one ordered cell. All is in VASP, without spin polarisation.", "check_against_measurements": {"summary": "No barrier for electrons was scored against a measurement in this family. Five between dichalcogenides of Mo, W or Pt were missed by 0.07 eV on average (Baranowski 2017, Li 2021, Catanzaro 2023, Zhao 2024, Zhang 2025). The one that was found for another sheet, from MoS₂ into BN, is converted from two measurements for holes that disagree (Xing 2020, Huberich 2026), and the calculation is 1.3 eV under their mean. The barrier for holes failed its check, mostly through doubtful measurements that it missed by up to 2.8 eV, as from WSe₂ into SnS₂ (Zribi 2019). It was 0.4 to 0.5 eV too small into BN from three dichalcogenides (Ulstrup 2019, Sushko 2020, Magorrian 2022), and 0.4 too large from MoSe₂ into PbI₂ (Xiao 2020). From WS₂ into GaS it is 0.97 eV, against 0.58 for stoichiometric GaS and 0.92 for a sulphur-poor film (Lu 2021). The least change below is a guess from those misses. No binding energy was checked.", "properties": {"barrier for electrons": {"bar": "unchecked", "least_change_taken_as_resolved": "0.6 eV"}}, "failed": {"barrier for holes": "an error in a change of 1.12 eV, against a bar of 0.35 and 1.07 for predicting no change, mostly through three doubtful measurements among nine"}}, "caution": "Some of these results are doubtful; see the notes after them.", "first": {"name": "InSe", "formula": "InSe", "structure_type": "like GaSe, with pairs of bonded cations", "edges_against_the_facing_vacuum_eV": {"r2SCAN": {"valence": -6.247, "conduction": -4.191}, "HSE06": {"valence": -6.51, "conduction": -4.098}, "HSE06_with_spin_orbit_shift": {"valence": -6.481, "conduction": -4.092}}, "edges_in_this_cell's_zone": ["0.26 Å⁻¹ from Γ", "Γ"], "gap_eV": 2.388, "least_direct_gap_eV": 2.426, "vacuum_rise_from_far_to_facing_side_eV": 0.0, "before_relaxing": {"symbols": ["Se", "In", "In", "Se"], "cell": [[4.0348, 0.0, 0.0], [-2.0174, 3.494239, 0.0], [0.0, 0.0, 19.238218]], "positions": [[0.0, 2.329493, 7.0], [0.0, 0.0, 8.199109], [0.0, 0.0, 11.039109], [0.0, 2.329493, 12.238218]]}, "relaxed": {"symbols": ["Se", "In", "In", "Se"], "cell": [[4.011502, 0.0, 0.0], [-2.005751, 3.474063, 0.0], [0.0, 0.0, 19.338105]], "positions": [[-0.0, 2.316042, 7.0], [-0.0, 0.0, 8.276036], [-0.0, 0.0, 11.062069], [-0.0, 2.316042, 12.338105]]}}, "second": {"name": "HfS3", "formula": "HfS3", "structure_type": "chains of trigonal prisms, like ZrSe₃", "edges_against_the_facing_vacuum_eV": {"r2SCAN": {"valence": -6.212, "conduction": -4.74}, "HSE06": {"valence": -6.55, "conduction": -4.603}, "HSE06_with_spin_orbit_shift": {"valence": -6.542, "conduction": -4.604}}, "edges_in_this_cell's_zone": ["0.25 Å⁻¹ from Γ", "Γ"], "gap_eV": 1.937, "least_direct_gap_eV": 1.941, "vacuum_rise_from_far_to_facing_side_eV": 0.0, "before_relaxing": {"symbols": ["Hf", "Hf", "S", "S", "S", "S", "S", "S"], "cell": [[3.627681, 0.0, 0.0], [0.0, 5.182528, 0.0], [0.0, 0.0, 19.890601]], "positions": [[2.720761, 0.718521, 11.319666], [0.90692, 3.279243, 8.570935], [0.90692, 4.841576, 12.849191], [0.90692, 0.702165, 9.474437], [2.720761, 3.295599, 10.416165], [0.90692, 1.742153, 12.890601], [2.720761, 2.255611, 7.0], [2.720761, 4.338716, 7.041411]]}, "relaxed": {"symbols": ["Hf", "Hf", "S", "S", "S", "S", "S", "S"], "cell": [[3.589597, 0.0, 0.0], [0.0, 5.108571, 0.0], [0.0, 0.0, 19.871308]], "positions": [[2.692198, 0.693097, 11.312253], [0.897399, 3.247617, 8.559054], [0.897399, 4.76112, 12.862485], [0.897399, 0.693672, 9.459936], [2.692198, 3.247043, 10.411372], [0.897399, 1.72512, 12.871308], [2.692198, 2.215595, 7.0], [2.692198, 4.288166, 7.008822]]}}, "alignment": "type II, with electrons in HfS₃ and holes in InSe, 1.85 eV apart", "barriers_from_first_into_second_eV": {"electron": -0.538, "hole": 0.087}, "stack": {"principal_strains": [[0.0102, -0.0163], [0.0171, -0.0099]], "spacing_A": 3.426, "rigid_binding_meV_per_A2": 14.1, "rise_of_second_sheet_by_the_dipole_eV": -0.026, "before_relaxing": {"symbols": ["Se", "In", "In", "Se", "Se", "In", "In", "Se", "Se", "In", "In", "Se", "Se", "In", "In", "Se", "Se", "In", "In", "Se", "Se", "In", "In", "Se", "Se", "In", "In", "Se", "Se", "In", "In", "Se", "Se", "In", "In", "Se", "Se", "In", "In", "Se", "Se", "In", "In", "Se", "Se", "In", "In", "Se", "Hf", "Hf", "S", "S", "S", "S", "S", "S", "Hf", "Hf", "S", "S", "S", "S", "S", "S", "Hf", "Hf", "S", "S", "S", "S", "S", "S", "Hf", "Hf", "S", "S", "S", "S", "S", "S", "Hf", "Hf", "S", "S", "S", "S", "S", "S", "Hf", "Hf", "S", "S", "S", "S", "S", "S", "Hf", "Hf", "S", "S", "S", "S", "S", "S", "Hf", "Hf", "S", "S", "S", "S", "S", "S", "Hf", "Hf", "S", "S", "S", "S", "S", "S"], "cell": [[10.691396, 0.0, 0.0], [3.31294, 15.54487, 0.0], [0.0, 0.0, 28.548413]], "positions": [[10.892261, 12.090454, 7.0], [10.164459, 14.249464, 8.276036], [10.164459, 14.249464, 11.062069], [10.892261, 12.090454, 12.338105], [7.052384, 10.795048, 7.0], [6.324582, 12.954058, 8.276036], [6.324582, 12.954058, 11.062069], [7.052384, 10.795048, 12.338105], [10.064026, 8.204237, 7.0], [9.336224, 10.363247, 8.276036], [9.336224, 10.363247, 11.062069], [10.064026, 8.204237, 12.338105], [3.212507, 9.499643, 7.0], [2.484705, 11.658652, 8.276036], [2.484705, 11.658652, 11.062069], [3.212507, 9.499643, 12.338105], [6.224149, 6.908831, 7.0], [5.496347, 9.067841, 8.276036], [5.496347, 9.067841, 11.062069], [6.224149, 6.908831, 12.338105], [9.235791, 4.318019, 7.0], [8.507989, 6.477029, 8.276036], [8.507989, 6.477029, 11.062069], [9.235791, 4.318019, 12.338105], [2.384272, 5.613425, 7.0], [1.65647, 7.772435, 8.276036], [1.65647, 7.772435, 11.062069], [2.384272, 5.613425, 12.338105], [5.395914, 3.022614, 7.0], [4.668112, 5.181623, 8.276036], [4.668112, 5.181623, 11.062069], [5.395914, 3.022614, 12.338105], [8.407556, 0.431802, 7.0], [7.679754, 2.590812, 8.276036], [7.679754, 2.590812, 11.062069], [8.407556, 0.431802, 12.338105], [1.556037, 1.727208, 7.0], [0.828235, 3.886217, 8.276036], [0.828235, 3.886217, 11.062069], [1.556037, 1.727208, 12.338105], [7.880619, 14.681266, 7.0], [3.839877, 1.295406, 8.276036], [3.839877, 1.295406, 11.062069], [7.880619, 14.681266, 12.338105], [4.040742, 13.38586, 7.0], [0.0, 0.0, 8.276036], [0.0, 0.0, 11.062069], [4.040742, 13.38586, 12.338105], [8.172653, 9.830238, 17.23616], [9.996366, 7.239189, 19.989359], [10.02114, 5.704043, 15.685928], [9.954562, 9.829655, 19.088477], [8.214457, 7.239771, 18.137041], [9.971445, 8.783457, 15.677105], [8.197574, 8.285969, 21.548413], [8.231498, 6.18376, 21.539591], [8.256272, 4.648615, 17.23616], [10.079986, 2.057566, 19.989359], [10.104759, 0.52242, 15.685928], [10.038181, 4.648032, 19.088477], [8.298076, 2.058148, 18.137041], [10.055065, 3.601834, 15.677105], [8.281193, 3.104345, 21.548413], [8.315118, 1.002137, 21.539591], [4.608854, 9.830238, 17.23616], [6.432567, 7.239189, 19.989359], [6.457341, 5.704043, 15.685928], [6.390763, 9.829655, 19.088477], [4.650658, 7.239771, 18.137041], [6.407646, 8.783457, 15.677105], [4.633775, 8.285969, 21.548413], [4.6677, 6.18376, 21.539591], [4.692473, 4.648615, 17.23616], [6.516187, 2.057566, 19.989359], [6.540961, 0.52242, 15.685928], [6.474383, 4.648032, 19.088477], [4.734278, 2.058148, 18.137041], [6.491266, 3.601834, 15.677105], [4.717394, 3.104345, 21.548413], [4.751319, 1.002137, 21.539591], [8.089033, 15.011862, 17.23616], [9.912746, 12.420812, 19.989359], [9.93752, 10.885666, 15.685928], [9.870942, 15.011278, 19.088477], [8.130837, 12.421394, 18.137041], [9.887826, 13.965081, 15.677105], [8.113954, 13.467592, 21.548413], [8.147879, 11.365383, 21.539591], [11.736451, 9.830238, 17.23616], [2.868769, 7.239189, 19.989359], [2.893542, 5.704043, 15.685928], [2.826964, 9.829655, 19.088477], [11.778256, 7.239771, 18.137041], [2.843848, 8.783457, 15.677105], [11.761372, 8.285969, 21.548413], [11.795297, 6.18376, 21.539591], [11.820071, 4.648615, 17.23616], [2.952388, 2.057566, 19.989359], [2.977162, 0.52242, 15.685928], [2.910584, 4.648032, 19.088477], [1.170479, 2.058148, 18.137041], [2.927467, 3.601834, 15.677105], [1.153596, 3.104345, 21.548413], [1.187521, 1.002137, 21.539591], [4.525234, 15.011862, 17.23616], [6.348948, 12.420812, 19.989359], [6.373722, 10.885666, 15.685928], [6.307144, 15.011278, 19.088477], [4.567039, 12.421394, 18.137041], [6.324027, 13.965081, 15.677105], [4.550155, 13.467592, 21.548413], [4.58408, 11.365383, 21.539591], [11.652832, 15.011862, 17.23616], [13.476545, 12.420812, 19.989359], [2.809923, 10.885666, 15.685928], [13.434741, 15.011278, 19.088477], [11.694636, 12.421394, 18.137041], [13.451624, 13.965081, 15.677105], [11.677753, 13.467592, 21.548413], [11.711678, 11.365383, 21.539591]]}, "relaxed": {"symbols": ["Se", "In", "In", "Se", "Se", "In", "In", "Se", "Se", "In", "In", "Se", "Se", "In", "In", "Se", "Se", "In", "In", "Se", "Se", "In", "In", "Se", "Se", "In", "In", "Se", "Se", "In", "In", "Se", "Se", "In", "In", "Se", "Se", "In", "In", "Se", "Se", "In", "In", "Se", "Se", "In", "In", "Se", "Hf", "Hf", "S", "S", "S", "S", "S", "S", "Hf", "Hf", "S", "S", "S", "S", "S", "S", "Hf", "Hf", "S", "S", "S", "S", "S", "S", "Hf", "Hf", "S", "S", "S", "S", "S", "S", "Hf", "Hf", "S", "S", "S", "S", "S", "S", "Hf", "Hf", "S", "S", "S", "S", "S", "S", "Hf", "Hf", "S", "S", "S", "S", "S", "S", "Hf", "Hf", "S", "S", "S", "S", "S", "S", "Hf", "Hf", "S", "S", "S", "S", "S", "S"], "cell": [[10.691396, 0.0, 0.0], [3.31294, 15.54487, 0.0], [0.0, 0.0, 28.644304]], "positions": [[10.897376, 12.082943, 7.0], [10.161087, 14.260697, 8.288198], [10.161408, 14.262413, 11.078931], [10.903827, 12.082458, 12.362539], [7.057056, 10.786561, 7.00327], [6.321604, 12.9659, 8.290306], [6.323363, 12.975221, 11.079206], [7.066583, 10.784576, 12.344876], [10.068136, 8.19431, 7.000093], [9.335684, 10.375116, 8.283079], [9.341592, 10.381093, 11.066484], [10.069721, 8.192046, 12.339145], [3.217034, 9.490377, 7.000422], [2.4832, 11.671439, 8.285029], [2.481824, 11.677281, 11.071335], [3.222798, 9.490876, 12.336743], [6.22614, 6.898629, 7.002273], [5.492868, 9.080824, 8.28347], [5.499, 9.081386, 11.063623], [6.223824, 6.904038, 12.351972], [9.238434, 4.307125, 7.001354], [8.504149, 6.488455, 8.282179], [8.49856, 6.49085, 11.064352], [9.227944, 4.312617, 12.34834], [2.388071, 5.601286, 7.002688], [1.654816, 7.784232, 8.28215], [1.654148, 7.782154, 11.063639], [2.378574, 5.59993, 12.343296], [5.398392, 3.011022, 7.005824], [4.664186, 5.193222, 8.286914], [4.664359, 5.194659, 11.072544], [5.391234, 3.012959, 12.364271], [8.412227, 0.421706, 7.003325], [7.6762, 2.601095, 8.288312], [7.669126, 2.598021, 11.079452], [8.41065, 0.419069, 12.368847], [1.560143, 1.715704, 7.002933], [0.824367, 3.896326, 8.285178], [0.819253, 3.886961, 11.072271], [1.552418, 1.716417, 12.376705], [7.884324, 14.671768, 7.004318], [3.83428, 1.304678, 8.291375], [3.830049, 1.310792, 11.082367], [7.887832, 14.675601, 12.368624], [4.046966, 13.376098, 7.002792], [-0.001785, 0.011012, 8.289311], [-0.002412, 0.007907, 11.081847], [4.05145, 13.371057, 12.369262], [8.167417, 9.831107, 17.349944], [9.996464, 7.239901, 20.078228], [10.037198, 5.682464, 15.767589], [9.952479, 9.831747, 19.203733], [8.212402, 7.240966, 18.223405], [9.959731, 8.786482, 15.815989], [8.208118, 8.274643, 21.640605], [8.220986, 6.200745, 21.63824], [8.263149, 4.651771, 17.3463], [10.080783, 2.056074, 20.075953], [10.126357, 0.504551, 15.77194], [10.042874, 4.650056, 19.199838], [8.300344, 2.05702, 18.221026], [10.049346, 3.609658, 15.788096], [8.2933, 3.089643, 21.639453], [8.304517, 1.015326, 21.638172], [4.603574, 9.82811, 17.346698], [6.432711, 7.238761, 20.078287], [6.471829, 5.682355, 15.788503], [6.387052, 9.828051, 19.201906], [4.655269, 7.237218, 18.2219], [6.392302, 8.808815, 15.759132], [4.644295, 8.272652, 21.640291], [4.655273, 6.198466, 21.633454], [4.697289, 4.640214, 17.348293], [6.516757, 2.055623, 20.07643], [6.542373, 0.507326, 15.774116], [6.47777, 4.647896, 19.200818], [4.733122, 2.055607, 18.222508], [6.496578, 3.608419, 15.791466], [4.731718, 3.090408, 21.644304], [4.739013, 1.016809, 21.637227], [8.088218, 15.006768, 17.337247], [9.913077, 12.420255, 20.077526], [9.937798, 10.859754, 15.77587], [9.870934, 15.010214, 19.193721], [8.132549, 12.422067, 18.221675], [9.878899, 13.97851, 15.765376], [8.125689, 13.453052, 21.642792], [8.135572, 11.379388, 21.634774], [11.733628, 9.837957, 17.350133], [2.868765, 7.237726, 20.075015], [2.915685, 5.698212, 15.819012], [2.825659, 9.83103, 19.203625], [11.776643, 7.240251, 18.224516], [2.821962, 8.787924, 15.799096], [11.77476, 8.271096, 21.643251], [11.783719, 6.197475, 21.635865], [1.132577, 4.646983, 17.343529], [2.952641, 2.056482, 20.078485], [2.996429, 0.504843, 15.77694], [2.909438, 4.641286, 19.199928], [1.172787, 2.056696, 18.220848], [2.92053, 3.624831, 15.755242], [1.164245, 3.090407, 21.642051], [1.175171, 1.016388, 21.636067], [4.524515, 15.010375, 17.338103], [6.348391, 12.420295, 20.075967], [6.374907, 10.88243, 15.814428], [6.308865, 15.007511, 19.193909], [4.562637, 12.421454, 18.223045], [6.306412, 13.975496, 15.766028], [4.558815, 13.4551, 21.639823], [4.573944, 11.380863, 21.638347], [11.650636, 15.018953, 17.338116], [2.784182, 12.419871, 20.078509], [2.817902, 10.861487, 15.770995], [13.433658, 15.013467, 19.193803], [11.695668, 12.42375, 18.221803], [13.423467, 13.975718, 15.781425], [11.689474, 13.456476, 21.642226], [11.698419, 11.382495, 21.640042]]}}, "notes_on_the_results": {"warnings": ["One barrier is too near zero for this method to settle the type of alignment."]}, "run_times": ["r²SCAN+rVV10 relaxation of a free sheet in VASP, on 8×8 k-points (4 atoms): 367 s on 16 vCPUs (AMD EPYC).", "r²SCAN and HSE06 bands of a free sheet in VASP, on 12×12 k-points (4 atoms): 353 s on 16 vCPUs (AMD EPYC).", "r²SCAN bands of a free sheet with spin–orbit coupling in VASP, on 24×24 k-points (4 atoms): 667 s on 16 vCPUs (AMD EPYC).", "r²SCAN+rVV10 relaxation of a free sheet in VASP, on 9×6 k-points (8 atoms): 1,474 s on 16 vCPUs (AMD EPYC).", "r²SCAN and HSE06 bands of a free sheet in VASP, on 14×10 k-points (8 atoms): 429 s on 60 vCPUs (Intel Xeon).", "r²SCAN bands of a free sheet with spin–orbit coupling in VASP, on 14×10 k-points (8 atoms): 334 s on 60 vCPUs (AMD EPYC).", "r²SCAN+rVV10 search for the stack's spacing in VASP, on 2×2 k-points (120 atoms): 3,835 s on 60 vCPUs (Intel Xeon).", "r²SCAN+rVV10 relaxation of the stack in VASP, on 2×2 k-points (120 atoms): 6,712 s on 60 vCPUs (AMD EPYC).", "r²SCAN+rVV10 energy and dipole of the stack in VASP, on 2×2 k-points (120 atoms): 4,302 s on 60 vCPUs (AMD EPYC).", "r²SCAN+rVV10 energy and dipole of the stack's lower sheet in VASP, on 2×2 k-points (48 atoms): 1,012 s on 60 vCPUs (Intel Xeon).", "r²SCAN+rVV10 energy and dipole of the stack's upper sheet in VASP, on 2×2 k-points (72 atoms): 1,778 s on 60 vCPUs (AMD EPYC)."]}